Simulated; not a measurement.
{"formula": "Y2CoPt3Ga4", "space_group": "P-4m2", "property": "Bader charges", "method": {"name": "r²SCAN, with Bader's analysis of the density", "program": "our DFT code", "known_error": "In our tests on over 100 crystals, our DFT code's and VASP's mean charges of an element differed by 0.01 e in the median, and by about 0.3 e at most, in perchlorates, where our DFT code's match a calculation with all the electrons."}, "notes": ["Sites are numbered by element in the order of the structure's list, and are given only where an element's atoms differ by 0.05 e or more.", "A Bader charge is not an oxidation state: in a salt it's usually smaller, and in an alloy it also counts how the atoms share the space.", "Our own script averages the atoms' charges, and gives any maximum of the density on a bond between two like atoms of a non-metal or metalloid to those atoms.", "Electrons between the atoms, as in an electride, count as an atom's unless the density has a maximum there.", "The values leave out spin–orbit coupling.", "The remaining notes are on the crystal's structure and ground state.", "r²SCAN puts the magnetic metals Cr, Fe and Co too low in energy beside many of their compounds, so one that has been made can seem unstable, most of all where that element is among its competing phases.", "r²SCAN can give a metal moments that are too large, or that the real one lacks, and can choose the wrong order."], "structure": {"cell": {"a": 4.112, "c": 10.59}, "sites": [["Y", "2g", 0, 0.5, 0.2404], ["Co", "1a", 0, 0, 0], ["Pt", "1b", 0.5, 0.5, 0], ["Pt", "2g", 0, 0.5, 0.6403], ["Ga", "1c", 0.5, 0.5, 0.5], ["Ga", "1d", 0, 0, 0.5], ["Ga", "2g", 0, 0.5, 0.8736]], "relaxed_in": "r²SCAN", "starting_structure": "a calculated one from the Alexandria database"}, "values": {"mean_charges_e": {"Y": 1.84, "Co": -0.19, "Pt": -1.59, "Ga": 0.32}, "charges_of_unlike_sites_e": {"Pt1": -1.39, "Pt2": -1.69, "Ga1": 0.5, "Ga2": 0.51, "Ga3": 0.13}, "mean_basin_volumes_Å3": {"Y": 15.5, "Co": 15.0, "Pt": 25.2, "Ga": 14.4}}, "ground_state": {"method": "r²SCAN", "program": "our DFT code", "energy_above_hull_meV_per_atom": 46, "magnetic_order": "antiferromagnetic"}, "run_times": {"this_property": ["Our DFT code, r²SCAN single point with Bader charges (20 atoms, 240 k-points, spin-polarised): 1.7 min on 16 vCPUs (AMD EPYC)."]}}